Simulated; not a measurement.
{"formula": "CaCrNpO6", "space_group": "P-31c", "property": "magnetocrystalline anisotropy and orbital moments", "method": {"name": "r²SCAN with spin–orbit coupling", "program": "dft", "known_error": "On insulators with first-row d³ or high-spin d⁵ ions in our tests, it missed the measured anisotropy by up to 0.35 meV per magnetic atom."}, "notes": ["These values belong to the calculated collinear order, which may well not be the real one, and another order would have others.", "The finest k-mesh has 600 points, with a smearing of 0.1 eV.", "The remaining notes are on the crystal's structure and ground state.", "The ground state's two gaps alone don't show whether spin–orbit coupling has inverted the bands.", "In our tests on oxides, the gap in r²SCAN with a U missed measured ones by 0.5 eV on average, and was about as often too wide as too narrow.", "With spin–orbit coupling a gap in r²SCAN+U is usually too narrow, unless the bands are inverted, so it needn't be nearer the real one than the gap without.", "r²SCAN+U can choose the wrong magnetic order, or give one to a crystal that really has none."], "caution": "Some of these results are doubtful; see the notes after them.", "values": {}, "structure": {"cell": {"a": 5.283, "c": 9.926}, "sites": [["Ca", "2b", 0, 0, 0], ["Cr", "2c", "1/3", "2/3", 0.25], ["Np", "2d", "2/3", "1/3", 0.25], ["O", "12i", 0.0052, 0.3636, 0.143]], "relaxed_in": "r²SCAN+U (U = 1 eV on Cr and 1 eV on Np)", "starting_structure": "a calculated one from the Alexandria database"}, "ground_state": {"method": "r²SCAN+U", "program": "dft", "energy_above_hull_meV_per_atom": 148, "magnetic_order": "ferromagnetic", "kind_of_order_is_decided_in_this_method": false}, "notes_on_the_results": {"notes": ["None of the figures below is given as a value, since r²SCAN loses the gap that the crystal has in its ground state.", "The anisotropy is from self-consistent runs with spin–orbit coupling, which is too strong in a 5f shell for second variation. In r²SCAN, without the coupling, the spin moments within atomic spheres are Cr 2.14, Np 0.55, O −0.04 μB. Some of those are much larger than the ground state's, so what follows is for another magnetic state than the ground state's values are. This calculation leaves out the U, so its moments and gap differ from the ground state's. The magnetic atoms are taken to be those of Cr.", "The spins come out lying in the plane at right angles to c. Along c they cost 0.139 meV per magnetic atom more, so K = −0.186 MJ/m³, to within about 0.016 from the k-points.", "The remaining notes are on the crystal's structure and ground state.", "The magnetic order is undecided, since the lowest states are too close to rank with confidence.", "The gap depends on the order: in r²SCAN+U and on the same k-points, another state, with opposed spins and no net moment, has a gap that is 0.06 eV wider."]}, "run_times": {"this_property": ["r²SCAN single point with force-theorem magnetic anisotropy (18 atoms, 75 k-points, spin-polarised): 38 s on 4 vCPUs (AMD EPYC).", "r²SCAN single point with force-theorem magnetic anisotropy (18 atoms, 196 k-points, spin-polarised): 24 s on 16 vCPUs (AMD EPYC).", "pymatgen, Ewald sums of magnetic dipoles: 2 s on 4 vCPUs (AMD EPYC).", "r²SCAN+SOC single point, 4 runs (18 atoms): from 85 s (196 k-points) to 6.5 min (600 k-points) on 16 vCPUs (AMD EPYC), summing to 13 min.", "Together these used 3.7 vCPU-hours."]}}